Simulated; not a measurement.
{"guest": "O", "face": "Al₃Ti(110)", "about": "O in place of Al, from the face inwards. That bears on whether it gathers at the face of a growing film of Al3Ti, or is buried in it. The face was cut from the crystal with a = 3.83, c = 8.61 Å, with Al outermost.", "method": "Plane-wave PAW DFT in VASP 6.6.1, with its usual datasets at 450 eV. rev-vdW-DF2 made the structures, from the proposals of the learned potential PET-MAD. RPBE, BEEF-vdW and r²SCAN+rVV10 are single points on those, with all lengths scaled to each one's own lattice. The face is an ideal one, in a small cell with no other defect, and energies are electronic unless they say otherwise. The slab is Al42Ti12, 10.8 Å thick with its lowest 18 atoms held, in a cell of 0.70 nm² by 24.3 Å. Its k-mesh is 3×3 for structures and 4×4 shifted for energies, which are extrapolated from a Gaussian smearing of 0.2 eV, and have a dipole correction. The slab's runs have no spin, and each state was tested for a magnet from one start in rev-vdW-DF2. Against rev-vdW-DF2's, lengths are +1.0% in RPBE, +0.1% in BEEF-vdW, -0.4% in r²SCAN+rVV10. The guest is counted from H2O less H2, in the gas, and the atom that it replaces from solid Al, which needn't be in equilibrium with this compound.", "search": "One Al atom was replaced in each of 4 of its planes, which belong to 2 unlike sublattices. Energies are compared within each. At each site, PET-MAD relaxed 32 starts up to 1.5 Å off the site, and DFT the lowest one or two that stayed within 2.4 Å of it and left the other atoms on theirs. Any structure in which whole planes of the film had slid was set aside, even if lower, since these values are for the unfaulted film. The guest may be lower between the atoms, on top of the face, or where a neighbour has filled the site, none of which is sought here, and nor is any barrier.", "known_errors": ["Our check against measurements, mostly quoted ones, had only lone atoms in pure metals, with no halogen and only two on a lattice site. It added the interstitials' zero-point energies. For the deepest H's energy against the enthalpy of solution in the bulk, in 14 cases (H), rev-vdW-DF2 was off by a mean 0.11 eV (24% of their mean size), and by 21% in the changes between them, which met our mark. The first figure is 42% in RPBE, 52% in BEEF-vdW and 23% in r²SCAN+rVV10. For the face's state against the deepest, beside the enthalpy of segregation, in 15 cases (C, S, Si and H), rev-vdW-DF2 was off by a mean 0.29 eV (23% of their mean size), and by 56% in the changes between them, which missed our mark. The first figure is 25% in RPBE, 25% in BEEF-vdW and 30% in r²SCAN+rVV10. Those on a lattice site were off by 0.70 eV (50%) and 0.75 eV (79%), against measurements that we had marked beforehand as weak.", "In random samples, the differences between a case's states and tops moved by a mean 0.01 eV (1% of their mean size) and at most 0.10 eV, in 174 cases, with two more k-points each way in rev-vdW-DF2. Lone atoms' formation energies then moved by a mean 0.01 eV (1% of their mean size) and at most 0.14 eV, in 171 cases. The Bader charges' grid wasn't tested.", "Our DFT code, a second code with its own datasets, differed on the energies between states and tops by a mean 0.02 eV (1% of their mean size) and at most 0.14 eV, in 122 cases, and in r²SCAN+rVV10 by a mean 0.02 eV (1% of their mean size) and at most 0.15 eV, in 122 cases. It didn't repeat the formation energies.", "On lattice sites, a larger slab moved those differences in rev-vdW-DF2 by a mean 0.11 eV (13% of their mean size) and at most 0.53 eV, in 18 cases, and the formation energies by a mean 0.09 eV (5% of their mean size) and at most 0.59 eV, in 20 cases.", "Between the atoms, a larger slab moved those differences in rev-vdW-DF2 by a mean 0.08 eV (4% of their mean size) and at most 0.37 eV, in 9 cases, and the formation energies by a mean 0.05 eV (4% of their mean size) and at most 0.20 eV, in 9 cases.", "With three times the starts, on the same potential, 1 of 119 states and 1 of 15 tops were new or over 0.05 eV lower."], "sites": [{"site_under_the_outermost_atoms_Å": 0.0, "sublattice": "A", "the_guest_lies": "beside or over the vacancy, rather than in it", "formation_energy_eV": {"rev-vdW-DF2": -0.5, "RPBE": -0.16, "BEEF-vdW": -0.41, "r²SCAN+rVV10": -0.37, "range": "0.34 eV, 94% of their mean size", "signs": "agree"}, "energy_over_that_at_5.4_Å_eV": {"rev-vdW-DF2": -1.86, "RPBE": -2.05, "BEEF-vdW": -2.15, "r²SCAN+rVV10": -2.01, "range": "0.29 eV, 14% of their mean size", "signs": "agree"}, "in_rev-vdW-DF2": {"move_off_the_site_Å": 1.96, "height_over_the_clean_face's_outermost_atoms_Å": 0.47, "nearest_neighbours_Å": {"Al": [1.76], "Ti": [1.81]}, "bader_charge_e": -1.32, "largest_move_of_a_film_atom_Å": 0.3, "it_and_its_neighbours_Å": "O 0.00 0.00 0.47; Al 1.64 -0.54 0.12; Ti -0.69 0.85 -0.97"}}, {"site_under_the_outermost_atoms_Å": 1.1, "sublattice": "B", "the_guest_lies": "beside or over the vacancy, rather than in it", "formation_energy_eV": {"rev-vdW-DF2": 0.2, "RPBE": 0.67, "BEEF-vdW": 0.39, "r²SCAN+rVV10": 0.38, "range": "0.47 eV, 115% of their mean size", "signs": "agree"}, "energy_over_that_at_4.0_Å_eV": {"rev-vdW-DF2": -0.48, "RPBE": -0.55, "BEEF-vdW": -0.65, "r²SCAN+rVV10": -0.56, "range": "0.17 eV, 30% of their mean size", "signs": "agree"}, "in_rev-vdW-DF2": {"move_off_the_site_Å": 1.71, "height_over_the_clean_face's_outermost_atoms_Å": 0.04, "nearest_neighbours_Å": {"Al": [1.87, 1.87], "Ti": [1.95]}, "bader_charge_e": -1.55, "largest_move_of_a_film_atom_Å": 0.34, "it_and_its_neighbours_Å": "O 0.00 0.00 0.04; Al -0.96 1.60 0.00; Al 0.79 -1.69 0.00; Ti 1.27 0.67 -1.27"}}, {"site_under_the_outermost_atoms_Å": 4.0, "sublattice": "B", "the_guest_lies": "beside or over the vacancy, rather than in it", "formation_energy_eV": {"rev-vdW-DF2": 0.69, "RPBE": 1.22, "BEEF-vdW": 1.04, "r²SCAN+rVV10": 0.94, "range": "0.53 eV, 54% of their mean size", "signs": "agree"}, "in_rev-vdW-DF2": {"move_off_the_site_Å": 1.93, "height_over_the_clean_face's_outermost_atoms_Å": -2.6, "nearest_neighbours_Å": {"Ti": [1.94, 2.01], "Al": [2.14, 2.15, 2.27]}, "bader_charge_e": -1.56, "largest_move_of_a_film_atom_Å": 0.23, "it_and_its_neighbours_Å": "O 0.00 0.00 -2.60; Ti -1.19 -0.58 -4.02; Ti 1.21 0.70 -1.16; Al 1.09 -1.83 -2.65; Al -1.17 -0.56 -0.88; Al -0.97 2.05 -2.65"}}, {"site_under_the_outermost_atoms_Å": 5.4, "sublattice": "A", "the_guest_lies": "beside or over the vacancy, rather than in it", "formation_energy_eV": {"rev-vdW-DF2": 1.36, "RPBE": 1.89, "BEEF-vdW": 1.73, "r²SCAN+rVV10": 1.64, "range": "0.53 eV, 32% of their mean size", "signs": "agree"}, "in_rev-vdW-DF2": {"move_off_the_site_Å": 2.13, "height_over_the_clean_face's_outermost_atoms_Å": -3.85, "nearest_neighbours_Å": {"Al": [1.9, 1.93, 1.96], "Ti": [1.93]}, "bader_charge_e": -1.74, "largest_move_of_a_film_atom_Å": 0.19, "it_and_its_neighbours_Å": "O 0.00 0.00 -3.85; Al -1.10 -1.11 -2.77; Ti -0.95 1.67 -4.03; Al 1.42 0.23 -2.56; Al 1.20 0.19 -5.38"}}], "doubts": ["Some of these results are doubtful; see the notes after them."], "notes_on_the_results": {"doubts": ["The state at 1.1 Å isn't the lowest that was found. A structure with one of the film's atoms moved by over 1.5 Å lies 0.38 eV lower, in rev-vdW-DF2 on the structures' mesh, and such structures weren't sought for themselves."]}, "run_times": ["rev-vdW-DF2 single points on a crystal at several volumes in VASP, 2 runs (1 to 4 atoms): 364 to 546 s each on 16 vCPUs (AMD EPYC).", "RPBE single points on a crystal at several volumes in VASP, 2 runs (1 to 4 atoms): 19 to 60 s each on 16 vCPUs (AMD EPYC).", "BEEF-vdW single points on a crystal at several volumes in VASP, 2 runs (1 to 4 atoms): 347 to 553 s each on 16 vCPUs (AMD EPYC).", "r²SCAN+rVV10 single points on a crystal at several volumes in VASP, 2 runs (1 to 4 atoms): 100 to 242 s each on 16 vCPUs (AMD EPYC).", "a search with the learned potential PET-MAD, 5 runs (54 atoms): 29 to 95 s each on 16 vCPUs (AMD EPYC).", "rev-vdW-DF2 relaxation of a slab in VASP, with the learned potential PET-MAD choosing the steps, 9 runs (54 atoms): 459 to 1,131 s each on 16 vCPUs (AMD EPYC).", "rev-vdW-DF2 single point on a slab in VASP, with Bader's charges by critic2, 5 runs (54 atoms): 409 to 1,583 s each on 16 vCPUs (AMD EPYC).", "RPBE, BEEF-vdW and r²SCAN+rVV10 single points on a slab in VASP, 5 runs (54 atoms): 1,999 to 4,452 s each on 16 vCPUs (AMD EPYC, Intel Xeon).", "rev-vdW-DF2 test for spin in VASP, 4 runs (54 atoms): 953 to 1,373 s each on 16 vCPUs (AMD EPYC, Intel Xeon).", "rev-vdW-DF2 test for spin in VASP (54 atoms): 517 s on 32 vCPUs (AMD EPYC).", "rev-vdW-DF2 relaxation of a molecule, and its single points in four functionals, in VASP, 2 runs (2 to 3 atoms): 132 to 209 s each on 16 vCPUs (AMD EPYC)."]}